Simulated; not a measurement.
{"formula": "C6H6N4O3Pb", "space_group": "P2_1/c", "property": "Bader charges", "method": {"name": "r²SCAN+rVV10, with Bader's analysis of the density", "program": "our DFT code", "known_error": "In our tests on over 100 crystals, our DFT code's and VASP's mean charges of an element differed by 0.01 e in the median, and by about 0.3 e at most, in perchlorates, where our DFT code's match a calculation with all the electrons."}, "notes": ["Sites are numbered by element in the order of the structure's list, and are given only where an element's atoms differ by 0.05 e or more.", "A Bader charge is not an oxidation state: in a salt it's usually smaller, and in an alloy it also counts how the atoms share the space.", "Our own script averages the atoms' charges, and gives any maximum of the density on a bond between two like atoms of a non-metal or metalloid to those atoms.", "The values leave out spin–orbit coupling.", "The remaining notes are on the crystal's structure and ground state.", "r²SCAN makes azides too stable beside N₂. So an azide can seem stable though the real one would release energy by giving off N₂.", "The gap in r²SCAN+rVV10 is typically 20 to 30% too narrow, by our tests."], "structure": {"cell": {"a": 10.649, "b": 12.769, "c": 6.199, "beta": 105.76}, "sites": [["Pb", "4e", 0.045, 0.1213, 0.259], ["C", "4e", 0.2725, 0.2247, 0.7441], ["C", "4e", 0.3666, 0.6702, 0.5509], ["C", "4e", 0.4013, 0.1688, 0.796], ["C", "4e", 0.4117, 0.0664, 0.7264], ["C", "4e", 0.465, 0.522, 0.7306], ["C", "4e", 0.4853, 0.7213, 0.5913], ["O", "4e", 0.1265, 0.0183, 0.9578], ["O", "4e", 0.168, 0.1718, 0.6827], ["O", "4e", 0.2756, 0.1774, 0.2646], ["N", "4e", 0.0852, 0.6985, 0.659], ["N", "4e", 0.1019, 0.6342, 0.7996], ["N", "4e", 0.1182, 0.5698, 0.94], ["N", "4e", 0.3563, 0.5726, 0.6222], ["H", "4e", 0.1446, 0.0709, 0.8535], ["H", "4e", 0.2149, 0.5145, 0.5308], ["H", "4e", 0.2764, 0.7081, 0.4609], ["H", "4e", 0.3258, 0.0227, 0.6377], ["H", "4e", 0.4503, 0.0574, 0.2806], ["H", "4e", 0.4899, 0.6986, 0.0378]], "relaxed_in": "r²SCAN+rVV10", "starting_structure": "a measured one from the Crystallography Open Database"}, "values": {"mean_charges_e": {"Pb": 1.5, "C": 0.46, "O": -1.27, "N": -0.52, "H": 0.28}, "charges_of_unlike_sites_e": {"C1": 1.73, "C2": 0.54, "C3": -0.02, "C4": -0.02, "C5": 0.53, "C6": -0.02, "N1": -0.27, "N2": -0.22, "N3": -0.26, "N4": -1.32, "H1": 0.63, "H2": 0.63, "H3": 0.1, "H4": 0.12, "H5": 0.1, "H6": 0.08}, "mean_basin_volumes_Å3": {"Pb": 21.3, "C": 8.9, "O": 14.8, "N": 13.9, "H": 4.4}}, "ground_state": {"method": "r²SCAN+rVV10", "program": "our DFT code", "energy_above_hull_meV_per_atom": 230, "magnetic_order": "none"}, "notes_on_the_results": {"notes": ["The remaining notes are on the crystal's structure and ground state.", "Its volume ends 5% smaller than in the measured structure from which it began. The calculation leaves out thermal and zero-point expansion."]}, "run_times": {"this_property": ["Our DFT code, r²SCAN+rVV10 single point with Bader charges (80 atoms, 48 k-points): 57 s on 16 vCPUs (AMD EPYC)."]}}